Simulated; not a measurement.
{"formula": "K2B4O7", "space_group": "P-1", "property": "relaxed structure and ground state", "method": {"name": "optB88-vdW", "program": "VASP 6.6.1", "in_general": "The crystal is relaxed with density functional theory in VASP, a plane-wave PAW code, using optB88-vdW, a nonlocal van der Waals functional, with spin. DFT starts from a learned potential's guess (PET-MAD or PET-OMat) where that lies near the starting structure, and from the starting structure too where the guess goes far. A few collinear magnetic orders are tried wherever a moment survives, and the relaxation keeps the starting symmetry unless such an order lowers it. All this is at 0 K, for perfectly ordered crystals, without zero-point energy, spin–orbit coupling or a Hubbard U. VASP gives the energies, forces and stresses, and our own optimiser moves the atoms and the cell, with the stress corrected for the finite cutoff."}, "structure": {"cell": {"a": 6.502, "b": 9.554, "c": 10.417, "alpha": 89.44, "beta": 77.21, "gamma": 78.75}, "sites": [["K", "2i", 0.1195, 0.1288, 0.0434], ["K", "2i", 0.1638, 0.5212, 0.1261], ["K", "2i", 0.2448, 1.0051, 0.4056], ["K", "2i", 0.2932, 0.6289, 0.5041], ["B", "2i", 0.044, 0.1528, 0.7318], ["B", "2i", 0.1608, 0.3035, 0.5473], ["B", "2i", 0.3131, 0.9111, 0.7282], ["B", "2i", 0.3087, 0.3131, 0.7497], ["B", "2i", 0.3727, 0.812, 0.1577], ["B", "2i", 0.3767, 0.556, 0.8142], ["B", "2i", 0.3775, 0.3002, 0.3153], ["B", "2i", 0.4493, 0.7803, 0.9059], ["O", "2i", 0.0053, 0.2299, 0.61], ["O", "2i", 0.1567, 0.8744, 0.1818], ["O", "2i", 0.1472, 0.2322, 0.8064], ["O", "2i", 0.1755, 0.0102, 0.6751], ["O", "2i", 0.1726, 0.3249, 0.4143], ["O", "2i", 0.2665, 0.4462, 0.8341], ["O", "2i", 0.306, 0.9059, 0.861], ["O", "2i", 0.2937, 0.3547, 0.6118], ["O", "2i", 0.331, 0.6575, 0.9152], ["O", "2i", 0.3445, 0.2548, 0.1908], ["O", "2i", 0.4613, 0.8142, 0.6379], ["O", "2i", 0.4648, 0.7658, 0.2618], ["O", "2i", 0.469, 0.4349, 0.2995], ["O", "2i", 0.496, 0.8057, 0.0323]], "relaxed_in": "optB88-vdW", "starting_structure": "a measured one from the Crystallography Open Database", "before_relaxation": {"space_group": "P-1", "cell": {"a": 6.484, "b": 9.604, "c": 10.413, "alpha": 89.28, "beta": 77.25, "gamma": 78.75}, "sites": [["K", "2i", 0.1306, 0.1249, 0.0414], ["K", "2i", 0.1639, 0.52, 0.1255], ["K", "2i", 0.2508, 0.9988, 0.4071], ["K", "2i", 0.2876, 0.6257, 0.5026], ["B", "2i", 0.0498, 0.1547, 0.7321], ["B", "2i", 0.1685, 0.3, 0.5461], ["B", "2i", 0.3088, 0.9112, 0.7296], ["B", "2i", 0.3134, 0.3137, 0.7492], ["B", "2i", 0.3668, 0.8075, 0.1562], ["B", "2i", 0.3747, 0.5566, 0.8119], ["B", "2i", 0.3839, 0.2978, 0.3157], ["B", "2i", 0.4431, 0.7772, 0.9055], ["O", "2i", 0.0119, 0.23, 0.6102], ["O", "2i", 0.1519, 0.8687, 0.181], ["O", "2i", 0.1553, 0.2313, 0.8057], ["O", "2i", 0.1762, 0.0121, 0.6775], ["O", "2i", 0.1803, 0.3206, 0.4147], ["O", "2i", 0.2669, 0.4467, 0.8306], ["O", "2i", 0.2982, 0.9015, 0.8621], ["O", "2i", 0.3034, 0.3501, 0.6101], ["O", "2i", 0.329, 0.6545, 0.9134], ["O", "2i", 0.351, 0.2554, 0.1907], ["O", "2i", 0.4554, 0.8167, 0.639], ["O", "2i", 0.4593, 0.7619, 0.2593], ["O", "2i", 0.4749, 0.431, 0.3019], ["O", "2i", 0.4884, 0.8023, 0.0314]]}}, "values": {"volume_Å3_per_atom": 11.9, "density_g_per_cm3": 2.51, "formation_energy_eV_per_atom": -2.591, "band_gap_eV": 4.91, "least_direct_gap_eV": 4.96, "magnetic_order": "none"}, "measured": ["Measured at an unlisted temperature: a = 6.484 Å, b = 9.604 Å, c = 10.413 Å, α = 89.28°, β = 77.25° and γ = 78.75° (Krogh-Moe, Acta Crystallographica B 28, 3089, 1972; COD 2107366). The relaxed volume is 0.2% smaller. In the measured cell, the relaxed fractional coordinates put every atom within 0.08 Å of its measured place."], "notes_on_the_results": {"notes": ["Relaxed K₂B₄O₇: space group P-1, 52 atoms in the primitive cell, 11.90 Å³ per atom, 2.51 g/cm³", "Neighbours: K1 has 8 O (6 at 2.63 to 2.81 and 2 at 3.17 to 3.26 Å) [2 more O at 3.53 Å]. K2 has 10 O at 2.67 to 3.53 Å [2 more O at 3.58 to 3.63 Å]. K3 has 10 O at 2.71 to 3.40 Å and 1 K at 3.37 Å [1 more O at 3.65 Å]. K4 has 8 O at 2.64 to 2.93 Å [1 more O at 3.35 Å]. B1, B4, B7 and B8 have 4 O at 1.44 to 1.52 Å. B2, B3, B5 and B6 have 3 O at 1.37 to 1.39 Å. O1 and O9 have 2 B at 1.38 to 1.51 Å (117 to 121° apart) and 3 K (1 at 2.64 to 2.67 and 2 at 2.98 to 3.33 Å). O2, O3, O4, O5, O7, O8 and O12 have 2 B at 1.37 to 1.51 Å (117 to 136° apart) and 2 K at 2.63 to 3.06 Å. O6 has 2 B at 1.37 and 1.50 Å (127° apart) and 2 K at 2.69 and 3.03 Å. O10 and O11 have 2 B at 1.39 to 1.52 Å (110 to 120° apart) and 3 K (2 at 2.73 to 2.78 and 1 at 3.31 to 3.40 Å). O13 has 2 B at 1.39 and 1.51 Å (117° apart) and 3 K (1 at 2.73, 1 at 2.82 and 1 at 2.97 Å). O14 has 2 B at 1.37 and 1.45 Å (132° apart) and 1 K at 2.64 Å. The shortest K–B distance is 3.05 Å and K–K 3.26 Å.", "Formation energy: −2.591 eV per atom, from bcc K (space group Im-3m), α-rhombohedral B (space group R-3m) and O₂ molecules.", "Magnetism: no moments survive from a start with parallel spins.", "Band gap (optB88-vdW): 4.91 eV, indirect, from a point near k = (0.45, 0.4, 0.01) to Γ. The least direct gap is 4.96 eV, at Γ. Here k is in the reciprocal axes of the conventional cell."]}, "run_times": {"this_calculation": ["The learned potential PET-MAD, first guess at the structure, which DFT may not use (52 atoms): 28 s on 4 vCPUs (Intel Xeon).", "VASP, optB88-vdW single point, 2 runs (52 atoms): 3.4 min (12 k-points, spin-polarised, light settings) and 6.8 min (40 k-points) on 32 vCPUs (Intel Xeon).", "The learned potential PET-OMat, finite-difference Hessian to precondition DFT's relaxation (52 atoms): 23 s on 4 vCPUs (Intel Xeon).", "VASP, optB88-vdW relaxation (52 atoms, 12 k-points, 5 steps): 15 min on 32 vCPUs (AMD EPYC).", "VASP, optB88-vdW single point with band energies (52 atoms, 18 k-points, bands at 135 k-points): 26 min on 32 vCPUs (Intel Xeon).", "Together these used 27 vCPU-hours."]}}